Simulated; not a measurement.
{"formula": "RbTl2Np3O12", "space_group": "R-3m", "property": "refractive index and optical absorption", "method": {"name": "r²SCAN by independent particles, moved to HSE06's gap, without excitons, local fields, phonons or spin–orbit coupling", "program": "dft", "known_error": "In our tests on 54 crystals with direct gaps over 1.2 eV, it missed the refractive index measured below the gap by 3% on average, while Abbe numbers were about a quarter too high, and absorption near the edge was often only half the measured."}, "notes": ["The onsets share the error of HSE06's gap. In our three tests on gaps that end in an empty f level, HSE06 without spin–orbit coupling lay 0 to 1.1 eV above the measured optical gap.", "The remaining notes are on the crystal's structure and ground state.", "The ground state's two gaps alone don't show whether spin–orbit coupling has inverted the bands.", "Where empty 5f levels set the gap, that in r²SCAN can be far narrower than a hybrid functional's, and we haven't tested it against measurement.", "With spin–orbit coupling a gap in r²SCAN is usually too narrow, unless the bands are inverted, so it needn't be nearer the real one than the gap without."], "caution": "Some of these results are doubtful; see the notes after them.", "structure": {"cell": {"a": 7.974, "c": 17.535}, "sites": [["Rb", "3a", 0, 0, 0], ["Tl", "6c", 0, 0, 0.3867], ["Np", "9d", 0.5, 0, 0.5], ["O", "18h", 0.1268, 0.8732, 0.144], ["O", "18h", 0.1335, 0.8665, 0.7331]], "relaxed_in": "r²SCAN", "starting_structure": "a calculated one from the Alexandria database"}, "values": {"refractive_index_at_long_wavelengths": 2.19, "electronic_permittivity": 4.81, "refractive_index_at_589_nm": 2.33, "refractive_index_at_589_nm_by_polarisation": {"across c": 2.39, "along c": 2.21}, "birefringence_at_long_wavelengths": 0.082, "birefringence_at_589_nm": 0.187, "abbe_number": null, "onset_of_direct_absorption_at_1_per_μm_eV": 3.1, "onset_above_band_gap_eV": 0.78, "onset_of_direct_absorption_at_10_per_μm_eV": 3.17, "direct_absorption_at_589_nm_per_μm": 0, "efficiency_of_an_ideal_solar_cell_0.5_μm_thick_by_direct_absorption_percent": 4.6}, "ground_state": {"method": "r²SCAN", "program": "dft", "energy_above_hull_meV_per_atom": 71, "magnetic_order": "none"}, "notes_on_the_results": {"notes": ["Every transition is moved up by 1.41 eV, which makes the least direct gap 2.32 eV, as in HSE06. That is also its band gap.", "The transition across r²SCAN's least direct gap, at Γ, is forbidden or nearly so: its Kane energy 2|p|²/m is under 0.01 eV. No transition at that point up to 3.0 eV higher has a mean Kane energy of 1 eV.", "Direct absorption that is under 1 per μm, but can still matter in a thick piece, begins at the least direct gap of 2.32 eV.", "Some polarisation reaches 1 per μm at 3.09 eV, and at 3.44 eV all of them do, a spread of 0.35 eV. By axis, it is first reached at 3.09 eV across c and 3.44 eV along c.", "Up to 9 eV, the mean ε₂, smoothed by 0.1 eV, has 5 peaks, of which the lowest in energy and the most prominent are 5.7 at 3.6 eV, 3.8 at 4.4 eV, 4.6 at 6.7 eV and 6.9 at 8.3 eV.", "The mean index rises by 0.1434 from 656 to 486 nm, for an Abbe number of 9.3, which doesn't count, since the crystal absorbs at or near those wavelengths.", "Sunlight (AM1.5G) offers 8.7 mA/cm² above the band gap of 2.32 eV, of which a film 500 nm thick on a mirror, with no reflection at its front, absorbs 2.5. With only the radiative loss of a perfect absorber with that gap, a film's efficiency would be 4.6%. That is as uncertain as the absorption near the edge.", "The shift exceeds the gap that it corrects, so the strength of the absorption near the edge is uncertain. With an empty 5f shell, the real absorption can begin far under HSE06's gap. UO₃'s begins about 1 eV under it (Wei et al., Chem. Sci. 16, 6744, 2025), and uranyl salts absorb from 2.5 eV (Skrodzki et al., Sci. Rep. 8, 11629, 2018), though our HSE06 gives UO₂F₂ a gap of 5.0 eV. If p, d or f levels of Tl and Np form a band edge, spin–orbit coupling mixes them, which can brighten a weak or forbidden transition, though not one that parity forbids, and can shrink the spread between polarisations. r²SCAN misplaces the f levels of Np, so the transitions from or to them are unreliable.", "Spin–orbit coupling, which is left out, narrows the least direct gap by 0.32 eV, and may move the onsets by as much. The absorption at 589 nm could then be much stronger. A solar cell's efficiency could be far from this one."]}, "run_times": {"this_property": ["HSE06 single point (18 atoms, 4×4×4 k-mesh): 77 s on 16 vCPUs (Intel Xeon).", "r²SCAN single point with independent-particle optics, 2 runs (18 atoms, 98 k-points): 39 s (1 k-point for the optics, 61 empty bands) and 13 min (100 empty bands, k·p interpolation between the k-points) on 4 vCPUs (Intel Xeon).", "Together these used 74 vCPU-minutes."]}}